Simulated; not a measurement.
{"formula": "NaMoSi2O6", "space_group": "C2/c", "property": "magnetic ground state among collinear orders", "method": {"name": "r²SCAN+U (U = 2.7 eV on Mo)", "program": "our DFT code", "known_error": "On oxides and halides with a U in our tests, it told rightly whether a magnet has a net moment or is an antiferromagnet in 158 of 184, missed measured ordered moments by 0.3 μB on average, and gave an order to 10 of 11 that really have none. Its competing phases and elements may have used any of our builds. Put on one zero, their energies agreed within 0.13 meV per atom in nine of ten, but about one magnetic run in fifty ended in another state."}, "notes": ["The moments are spins alone, and a site's is that within a sphere whose radius is about 0.4 of its atom's shortest bond. That holds only a third to three quarters of a 4d or 5d ion's spin.", "A label such as O1 counts that element's sites, in the structure's order.", "In r²SCAN+U, our DFT code puts Mo₂O₃, of which our lists have no measured sample, 0.2 eV per Mo below a mixture of Mo and MoO₂, with the metal at its fitted energy. VASP, whose U acts on other orbitals, puts it 0.1 eV above. So the energy of a reaction in which trivalent Mo changes its valence is unsure by a few tenths of an eV per Mo, which can bear on the energy above the hull.", "The gap in r²SCAN+U may be too narrow, but a U on Mo or W can also open a gap in a crystal that is really a metal."], "caution": "Some of these results are doubtful; see the notes after them.", "structure": {"cell": {"a": 9.697, "b": 9.366, "c": 4.95, "beta": 98.33}, "sites": [["Na", "4e", 0, 0.0863, 0.25], ["Mo", "4e", 0, 0.7214, 0.25], ["Si", "8f", 0.2038, 0.4086, 0.2875], ["O", "8f", 0.1193, 0.2811, 0.1352], ["O", "8f", 0.1306, 0.1109, 0.6643], ["O", "8f", 0.1548, 0.4429, 0.5977]], "relaxed_in": "r²SCAN+U (U = 2.7 eV on Mo)", "starting_structure": "a calculated one from the Alexandria database"}, "values": {"magnetic_order": "antiferromagnetic", "kind_of_order_is_decided_in_this_method": true, "net_moment_μB_per_formula_unit": 0.0, "site_moments_μB": {"Mo": [1.74, -1.74], "O1": [0.03, -0.03]}, "list_of_orders": [{"order": "the ground state's order (spins opposed in half of the Mo–Mo pairs at 4.83 Å, none at 5.14 Å and half at 6.74 Å)", "energy_meV_per_magnetic_atom": -3.7}, {"order": "spins opposed in half of the Mo–Mo pairs at 4.83 Å, half at 5.14 Å and none at 6.74 Å", "energy_meV_per_magnetic_atom": -3.4}, {"order": "spins opposed in half of the Mo–Mo pairs at 4.83 Å, half at 5.14 Å and all at 6.74 Å", "energy_meV_per_magnetic_atom": -3.0}, {"order": "spins opposed in half of the Mo–Mo pairs at 4.83 Å, all at 5.14 Å and half at 6.74 Å", "energy_meV_per_magnetic_atom": -2.6}, {"order": "spins opposed in all of the Mo–Mo pairs at 4.83 Å, all at 5.14 Å and none at 6.74 Å", "energy_meV_per_magnetic_atom": -0.7}, {"order": "parallel spins", "energy_meV_per_magnetic_atom": 0}]}, "ground_state": {"method": "r²SCAN+U", "program": "our DFT code", "energy_above_hull_meV_per_atom": 65}, "notes_on_the_results": {"notes": ["By their coarse meshes of k-points, the list's energies can be several meV off.", "Spins are opposed in half of the Mo–Mo pairs at 4.83 Å and in all at 4.95 Å. The spins form alternating (1 1 −1) layers, 4.2 Å apart.", "This is the lowest state found from 11 collinear starts. The list's distances and energies, per Mo, are from rougher runs with fewer k-points, on the structure relaxed from parallel spins. With the full k-points, and relaxed only where that promised a gain, this state lies 3.7 meV per Mo below parallel spins. Relaxing this order promised next to no gain, so its structure is the one to which the parallel start relaxed. The list leaves out further states, from −0.4 up."]}}